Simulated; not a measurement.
{"formula": "CoTa2O6", "space_group": "P4_2/mnm", "property": "relaxed structure and ground state", "method": {"name": "r²SCAN+rVV10", "program": "dft", "spin_orbit_shift_from": {"band gap": "r²SCAN+rVV10+SOC", "formation energy": "r²SCAN+rVV10+SOC"}, "in_general": "The crystal is relaxed with density functional theory in a plane-wave PAW code, using r²SCAN+rVV10, with spin. That is r²SCAN, a meta-GGA functional, with the nonlocal rVV10 term for dispersion forces. DFT starts from a learned potential's guess (PET-MAD or PET-OMat) where that lies near the starting structure, and from the starting structure too where the guess goes far. A few collinear magnetic orders are tried wherever a moment survives, and the relaxation keeps the starting symmetry unless such an order lowers it. All this is at 0 K, for perfectly ordered crystals, without zero-point energy, spin–orbit coupling or a Hubbard U."}, "structure": {"cell": {"a": 4.732, "c": 9.103}, "sites": [["Co", "2a", 0, 0, 0], ["Ta", "4e", 0, 0, 0.3308], ["O", "4f", 0.3094, 0.3094, 0], ["O", "8j", 0.2957, 0.2957, 0.3249]], "relaxed_in": "r²SCAN+rVV10", "starting_structure": "a measured one from the Crystallography Open Database", "before_relaxation": {"space_group": "P4_2/mnm", "cell": {"a": 4.736, "c": 9.171}, "sites": [["Co", "2a", 0, 0, 0], ["Ta", "4e", 0, 0, 0.3304], ["O", "4f", 0.3109, 0.3109, 0], ["O", "8j", 0.2967, 0.2967, 0.3255]]}}, "values": {"volume_Å3_per_atom": 11.32, "density_g_per_cm3": 8.42, "formation_energy_eV_per_atom": -2.735, "cohesive_energy_eV_per_atom": 7.04, "band_gap_eV": 1.69, "least_direct_gap_eV": 1.69, "formation_energy_with_spin_orbit_eV_per_atom": -2.732, "band_gap_with_spin_orbit_eV": 1.67, "magnetic_order": "antiferromagnetic", "net_spin_moment_μB_per_formula_unit": 0.0, "largest_atomic_spin_moment_μB": 2.57}, "measured": ["Measured at an unlisted temperature: a = 4.736 Å and c = 9.171 Å (Reimers et al., Journal of Solid State Chemistry 83, 20, 1989; COD 1530640). The relaxed volume is 0.9% smaller. In the measured cell, the relaxed fractional coordinates put every atom within 0.01 Å of its measured place."], "notes_on_the_results": {"notes": ["Relaxed CoTa₂O₆: space group P4_2/mnm, 18 atoms in the primitive cell, 11.32 Å³ per atom, 8.42 g/cm³", "Neighbours: Co has 6 O (2 at 2.07 and 4 at 2.10 Å) [CoO₆ octahedron, angles 81 to 99°]. Ta has 6 O (2 at 1.97, 2 at 1.98 and 2 at 2.00 Å) [TaO₆ octahedron, angles 79 to 96°]. O1 has 2 Ta at 2.00 Å and 1 Co at 2.07 Å. O2 has 2 Ta at 1.97 and 1.98 Å and 1 Co at 2.10 Å. The shortest Co–Ta distance is 3.01 Å and Ta–Ta 3.08 Å.", "Formation energy: −2.735 eV per atom, from ferromagnetic fcc Co (space group Fm-3m, lower in r²SCAN+rVV10 than its usual form), bcc Ta (space group Im-3m) and O₂ molecules.", "Magnetism: antiferromagnetic, with no net moment. Spins are opposed in half of the Co–Co pairs at 4.73 Å and in half at 5.65 Å. The spins form (100) layers 2.4 Å apart, two up and two down. The moments within atomic spheres, whose radii are about 0.4 of each atom's shortest bond and so grow with it, are Co ±2.57, O2 ±0.04 μB.", "This is the lowest state found from six collinear starts. On the structure relaxed from parallel spins, rougher runs with fewer k-points give the states these energies in meV per Co, by the share of Co–Co pairs that are opposed: this order (half at 4.73 Å and half at 5.65 Å), −4.6; parallel, 0; all at 4.73 Å and half at 5.65 Å, +0.6; none at 4.73 Å and half at 5.65 Å, +0.9. With the full k-points, and relaxed only where that promised a gain, this state lies 4.6 meV per Co below parallel spins. This order promised next to none, so its structure is the one to which the parallel start relaxed. The list leaves out further states, from +1.9 up.", "Band gap (r²SCAN+rVV10): 1.69 eV, direct. That is in the zone of the magnetic cell, which is twice as large as the crystal's primitive cell and folds its bands.", "Band gap in r²SCAN+rVV10, with spin–orbit coupling: 1.67 eV, against 1.69 eV without it.", "Spin moments in μB with the coupling (and without it, on the same k-mesh), started from the ground state's own along c: Co 2.56 (2.57). Orbital moments aren't counted.", "In r²SCAN+rVV10 the coupling raises the formation energy by 0.003 eV per atom, to −2.732."]}, "run_times": {"this_calculation": ["r²SCAN+rVV10 single point, 7 runs: from 7 s (18 atoms, 36 k-points, light settings) to 21 s (36 atoms, 18 k-points, spin-polarised, light settings) on 4 vCPUs (AMD EPYC), summing to 72 s.", "r²SCAN+rVV10 single point, 6 runs (spin-polarised): from 7 s (36 atoms, 3×3×3 k-mesh, light settings) to 30 s (36 atoms, 96 k-points) on 16 vCPUs (AMD EPYC), summing to 89 s.", "r²SCAN+rVV10 relaxation (18 atoms, 75 k-points, spin-polarised, 6 steps): 16 s on 16 vCPUs (Intel Xeon).", "r²SCAN+rVV10 single point with band energies, 3 runs (36 atoms, 96 k-points, spin-polarised): from 37 s (bands at 7 k-points) to 3.7 min (bands at 55 k-points) on 16 vCPUs (AMD EPYC), summing to 5.6 min.", "r²SCAN+rVV10+SOC single point with band energies (36 atoms, 24 k-points, bands at 15 k-points): 4.2 min on 16 vCPUs (AMD EPYC).", "Together these used 3.2 vCPU-hours."]}}